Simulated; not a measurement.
{"formula": "C16H10CdN6S2", "space_group": "P-1", "property": "lattice thermal conductivity", "of": {"temperature_K": 600}, "method": {"name": "the phonons' Boltzmann equation with three-phonon, four-phonon and isotope scattering, and wave-like tunnelling between branches, on forces from r²SCAN+rVV10", "program": "The DFT code, phono3py 4.13 and FourPhonon 1.3, with our own scripts for the force constants", "known_error": "In our tests near 300 K, some in PBEsol, crystals that were too anharmonic for this method or had imaginary modes came out at 0.3 to 4 times the measured value."}, "notes": ["An element's sites are numbered in the order in which the structure lists them.", "Wavevectors q are in the reciprocal axes of the conventional cell.", "The remaining notes are on the crystal's structure and ground state.", "The gap in r²SCAN+rVV10 is typically 20 to 30% too narrow, by our tests."], "caution": "Some of these results are doubtful; see the notes after them.", "structure": {"cell": {"a": 5.862, "b": 7.408, "c": 9.184, "alpha": 89.78, "beta": 74.81, "gamma": 87.78}, "sites": [["Cd", "1a", 0, 0, 0], ["C", "2i", 0.0772, 0.2332, 0.4661], ["C", "2i", 0.1335, 0.7229, 0.4276], ["C", "2i", 0.1524, 0.7933, 0.2829], ["C", "2i", 0.2472, 0.1276, 0.5106], ["C", "2i", 0.3229, 0.6111, 0.4637], ["C", "2i", 0.3277, 0.5859, 0.6142], ["C", "2i", 0.4643, 0.2173, 0.0698], ["C", "2i", 0.4988, 0.5236, 0.3501], ["N", "2i", 0.0191, 0.1079, 0.7525], ["N", "2i", 0.2213, 0.0675, 0.6504], ["N", "2i", 0.3578, 0.8489, 0.9162], ["H", "2i", 0.1123, 0.2793, 0.3506], ["H", "2i", 0.1994, 0.656, 0.7048], ["H", "2i", 0.3112, 0.7723, 0.192], ["H", "2i", 0.4137, 0.0892, 0.4302], ["H", "2i", 0.4986, 0.5368, 0.2327], ["S", "2i", 0.2192, 0.3138, 0.049]], "relaxed_in": "r²SCAN+rVV10", "starting_structure": "a measured one from the Crystallography Open Database"}, "values": {"conductivity_W_per_m_K": null}, "ground_state": {"method": "r²SCAN+rVV10", "program": "dft", "energy_above_hull_meV_per_atom": 286, "magnetic_order": "none"}, "notes_on_the_results": {"notes": ["The conductivity isn't settled, since the calculation gives its phonons a mean width of 21.9% of their frequencies, counting none as over 100%, which is too wide for the method, whose limit is 8%. That width may be the method's error, since the crystal has stiff bonds, with phonons up to 3205 cm⁻¹, and where such bonds swing, as in a molecular ion, this method can overstate four-phonon scattering. Without four-phonon scattering, whose calculated rates are unsure once they are so high, the mean width would be 2.9%. The fitted force constants give no imaginary phonon.", "Much of the heat would pass by tunnelling between modes, which this method overestimates in a crystal of weakly bound layers, chains or molecules. The solution itself came to 1.54 W/(m K), as a mean over directions. That and the figures below may be far off, and count as no values. In our tests, crystals that were too anharmonic mostly came out at 0.4 to 0.9 times their measured conductivities, but CuI at 4 times. The force constants were fitted to the forces in 142 randomly displaced supercells, with Born charges found by perturbation theory with r²SCAN.", "By direction, the solution came to 1.92 W/(m K) along a, 0.77 along b and 1.76 along c, and its principal values are 0.31, 1.85 and 2.46. The lowest lies 28° from b. The lowest isn't settled, since much of it is tunnelling between modes, which this method overestimates across weakly bound layers or chains.", "The heat capacity is 2.50 MJ/(m³ K). In displacements as large as classical thermal motion's, the cubic forces are 18% of the harmonic ones. The strongest bonds set that figure, which says little of a loosely held atom. Over all the modes, most of which carry little heat, the phonons' widths are on average 21.9% of their frequencies, and would be 2.9% without four-phonon scattering. Four-phonon collisions make 44% of the scattering of those that carry the heat.", "Half of the heat is carried by phonons below 36 cm⁻¹, and nine tenths below 89, in a spectrum that reaches 3205 and whose widest gap runs from 2149 to 3141. Half is carried by free paths of over 5.3 nm, in modes that hold 0.36% of the heat capacity. Half is carried by phonons that are faster than 2.5 km/s, and half by those that live longer than 1.7 ps. These medians follow whichever modes still carry the heat, so more scattering can raise them.", "By frequency, in steps of 20 cm⁻¹ from zero, the shares of the heat are 11, 48, 18, 11, 3, 2, 1, 1 and 1%, with 5% above 180. By branch, counted from the lowest at each wavevector, the first 6 carry 20, 27, 29, 8, 6 and 1%, and the other 99 together 10%.", "These are the 8 modes with the largest shares of the heat on this mesh of 175 wavevectors, each with its number of equivalent wavevectors, its frequency, speed and lifetime, and their joint share: branch 3 at q = (0, 1/5, 0), ×2, 34 cm⁻¹, 5.2 km/s, 4.5 ps, 10.3%; branch 2 at q = (1/7, 1/5, 1/5), ×2, 26 cm⁻¹, 4.6 km/s, 5.2 ps, 6.8%; branch 2 at q = (0, 1/5, 1/5), ×2, 28 cm⁻¹, 3.2 km/s, 4.4 ps, 2.9%; branch 1 at q = (1/7, 0, 0), ×2, 16 cm⁻¹, 2.3 km/s, 7.2 ps, 2.8%; branch 1 at q = (0, 1/5, 0), ×2, 17 cm⁻¹, 2.1 km/s, 6.4 ps, 2.3%; branch 3 at q = (0, 1/5, 1/5), ×2, 37 cm⁻¹, 3.1 km/s, 3.5 ps, 2.2%; branch 2 at q = (0, 0, 1/5), ×2, 19 cm⁻¹, 2.9 km/s, 4.2 ps, 2.1%; branch 2 at q = (1/7, 1/5, 2/5), ×2, 38 cm⁻¹, 3.8 km/s, 3.0 ps, 2.1%. The modes nearest Γ also stand for the longer waves that the mesh misses, so their shares, and those of the lowest frequencies, depend on the mesh. The four-phonon rates are sampled at random, so the lifetime and share of a mode that is scattered mostly that way can be far off.", "It would be 29% higher without four-phonon scattering, the same with one isotope of each element, and the same by relaxation times. Tunnelling between modes gives 80% of it, or 1.2 W/(m K), which is left out of the shares of the heat above. Our own correction for the longest sound waves, which phono3py's mesh samples poorly, gives 4% of the conductivity. In grains of 100 nm, whose walls scatter every phonon, it is 1.51 W/(m K), or 98% as much. That includes 1.2 W/(m K) of tunnelling, which was calculated again with the walls' scattering added to the modes' widths. Of the heat in those grains, tunnelling aside, half is carried below 37 cm⁻¹ and nine tenths below 96, and the lowest three branches carry 73%. Tunnelling isn't calculated again for the mean values without four-phonon scattering and with one isotope of each element, but is held at 1.2 W/(m K).", "By the fitted force constants, the lowest optical mode at Γ is 52 cm⁻¹, with 48% of its kinetic energy on C, 30% on Cd and 11% on N; and the lowest mode of the waves that double the cell, at q = (0, 0, 1/2), is 28 cm⁻¹, with 50% of its kinetic energy on Cd, 22% on S, 16% on N (11% on N3) and 12% on C. Under 40 cm⁻¹ the fit can be off by tens of cm⁻¹, and can hide a weak instability. A mode can be low because its atoms are heavy, so these shares needn't show which atom is held most loosely.", "At 600 K its phonons are strongly damped. Heat then also shifts their frequencies, which is left out, and can change the value by a third or more. The widths and the four-phonon share may be too high, and the conductivity too low, since the crystal has stiff bonds, with phonons up to 3205 cm⁻¹, and where such bonds swing, as in a molecular ion, this method can overstate four-phonon scattering. Hydrogen's zero-point motion is large, and its effect on the force constants is left out. In our test, r²SCAN gave LiH 1.5 times its measured conductivity, and NaH 3 times a pressed pellet's.", "A separate calculation of its harmonic spectrum, by frozen waves, found no imaginary mode at its own wavevectors."]}, "run_times": {"this_property": ["Drawing of randomly displaced supercells: 9 s on 4 vCPUs (AMD EPYC).", "r²SCAN+rVV10 single point, 146 runs: from 4 s (140 atoms, 2 k-points) to 28 s (175 atoms, 3 k-points) on 16 vCPUs, summing to 32 min.", "r²SCAN DFPT permittivity and Born charges with their ground state (35 atoms, 48 k-points, further k-points of its own for the field's response): 43 s on 16 vCPUs (Intel Xeon).", "phono3py and FourPhonon, phonon Boltzmann transport with three-phonon scattering and randomly sampled four-phonon processes, after a fit of force constants to given forces (35 atoms, 175 three-phonon q-points): 36 min on 32 vCPUs (AMD EPYC).", "Together these used 28 vCPU-hours."]}}